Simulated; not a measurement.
{"material": "amorphous Si₃₇Hf₃₆Al₂₇ oxide", "family": "amorphous high-κ oxides", "design": {"base": "Al", "second": "Hf", "second_percent": 36, "third": "Si", "third_percent": 37, "fourth": null, "fourth_percent": 0, "nitrogen": 0}, "nominal_atomic_percent": {"Al": 9.42, "Hf": 12.57, "O": 65.1, "Si": 12.91}, "method": "One cell of this glass, which learned potentials quenched from the melt and DFT then relaxed. One cell's values scatter about the glass's. Springs kept the hot anions from pairing. So fast a quench leaves more disorder than a real glass has, and the composition may really crystallise or unmix. VASP then calculated the cells in r²SCAN+rVV10 at one k-point, without spin. A cell counts as relaxed if no force is over 0.15 eV/Å. A learned potential proposes how the ions follow a strain or a field, and directions in which it slides are pinned. That can leave one cell's modulus a fifth too high. The moduli are Voigt's averages, an upper bound. Neighbours are counted within 1.32 times the cation's usual distance to its three nearest anions, and their means are over the cations. The mean bond length averages each kind of bond's median. The formation energy is from the elements' crystals and molecules, whose runs had their own cutoff and k-meshes, with no correction. The electrons' responses are plain r²SCAN's. The spectrum is of independent electrons on a finer mesh, with the empty bands raised by HSE06's shift. Tauc's line is fitted where α is 30,000 to 200,000 per cm, and no gap is given where it ends well below the cells' lowest transitions. The index is at 633 nm, from ε∞ in a finite field, with that spectrum's dispersion.", "check_against_measurements": {"summary": "Against measurements on dense films and bulk glasses of oxides and oxynitrides, this method's mean error, and its root-mean-square error in a change, were: density 1% low and 5% (45 cases); Young's modulus 18% low and 21% (29 cases); index 1% high and 3% (34 cases); dielectric constant κ 3% low and 37% (76 cases); Tauc gap 13% low and 23% (31 cases, and 1 with no value). Over amorphous materials of all sorts, they were 1% high and 2% for 50 bond lengths, and 1% high and 13% for 53 coordination numbers. No formation energy or thermal conductivity was compared.", "properties": {"density": {"bar": "met", "least_change_taken_as_resolved": "12%"}, "Young's modulus": {"bar": "missed, with an error in a change of 21% (23% among films), against a bar of 11% and 64% for predicting no change", "least_change_taken_as_resolved": "26%"}, "refractive index": {"bar": "missed, with an error in a change of 4.1% among films, against a bar of 3.5% and 19% for predicting no change", "least_change_taken_as_resolved": "7%"}, "dielectric constant κ": {"bar": "missed, with an error in a change of 37% (45% among films), against a bar of 15% and 90% for predicting no change", "least_change_taken_as_resolved": "57%"}, "Tauc gap": {"bar": "missed, with an error in a change of 23%, against a bar of 9% and 39% for predicting no change", "least_change_taken_as_resolved": "26%"}, "mean bond length": {"bar": "missed, with an error in a change of 2.7% among films, against a bar of 2% and 22% for predicting no change", "least_change_taken_as_resolved": "4%"}, "mean coordination number": {"bar": "missed, with an error in a change of 13% (15% among films), against a bar of 10% and 69% for predicting no change", "least_change_taken_as_resolved": "17%"}}}, "atoms_in_the_cell": {"Al": 10, "Hf": 13, "O": 67, "Si": 13}, "density_g_per_cm3": 5.221, "youngs_modulus_gpa": 96.774, "mean_coordination": 4.833, "mean_bond_length_angstrom": 1.879, "formation_energy_ev_per_atom": -3.276, "static_dielectric_constant": 9.452, "refractive_index": 1.764, "tauc_gap_ev": 5.964, "bulk_modulus_gpa": 65.944, "shear_modulus_gpa": 38.543, "electronic_dielectric_constant": 3.052, "hse06_gap_between_levels_at_gamma_ev": 5.575, "failures": [], "structure_from_the_learned_potential": {"cubic_cell_side_angstrom": 10.885, "positions_angstrom": {"Al": [[4.759, 3.062, 2.243], [9.418, 7.4, 4.539], [6.358, 1.759, 5.448], [4.05, 0.941, 4.466], [4.111, 8.273, 0.295], [6.281, 2.198, 10.637], [1.495, 8.487, 1.883], [7.255, 5.095, 3.433], [4.138, 10.686, 9.943], [5.038, 0.135, 1.57]], "Hf": [[8.729, 9.492, 7.862], [1.303, 6.235, 10.72], [3.642, 4.095, 10.368], [1.773, 3.317, 2.156], [6.851, 8.26, 2.386], [2.583, 5.839, 7.721], [4.407, 2.562, 7.598], [6.691, 9.479, 5.247], [4.428, 4.669, 4.793], [1.878, 0.056, 7.513], [5.7, 7.742, 8.498], [8.394, 2.434, 7.962], [10.064, 5.585, 7.465]], "O": [[8.151, 10.605, 0.32], [3.504, 2.691, 0.932], [7.41, 5.027, 10.652], [6.502, 1.983, 7.208], [9.928, 5.396, 0.524], [6.71, 8.961, 7.111], [2.426, 7.791, 0.51], [6.686, 5.678, 5.028], [10.379, 8.569, 7.335], [5.282, 3.053, 9.477], [8.105, 4.273, 6.944], [5.766, 4.014, 3.425], [4.612, 2.393, 5.404], [9.192, 6.272, 3.179], [2.699, 4.47, 5.973], [5.453, 0.679, 10.768], [8.895, 1.676, 1.769], [0.002, 8.321, 4.748], [5.02, 4.733, 0.842], [1.258, 1.458, 2.484], [8.333, 3.888, 2.87], [1.477, 10.473, 9.443], [7.959, 8.38, 4.06], [0.803, 6.032, 8.851], [8.577, 10.32, 5.853], [9.19, 6.506, 5.993], [1.092, 2.702, 4.697], [2.612, 8.597, 3.217], [0.667, 9.799, 1.112], [4.762, 7.829, 1.948], [6.753, 6.163, 2.072], [8.718, 0.458, 8.351], [9.974, 9.286, 9.972], [3.786, 10.053, 0.76], [5.634, 7.057, 10.598], [4.513, 1.265, 2.825], [7.97, 2.1, 10.182], [9.129, 6.431, 9.098], [1.74, 4.38, 0.37], [0.349, 3.975, 6.953], [0.442, 7.005, 1.747], [6.759, 6.307, 7.735], [3.136, 3.904, 8.424], [1.933, 9.21, 6.591], [5.256, 8.484, 4.279], [6.422, 2.474, 1.521], [2.408, 0.436, 4.702], [7.287, 1.721, 3.989], [9.41, 3.956, 9.113], [0.066, 0.382, 6.881], [10.542, 0.498, 4.354], [6.321, 10.099, 2.287], [9.088, 1.993, 6.14], [7.546, 8.763, 9.414], [4.419, 9.008, 9.513], [3.146, 5.999, 9.817], [1.103, 6.675, 6.517], [5.367, 4.384, 6.694], [10.436, 0.929, 10.644], [5.486, 0.16, 5.253], [4.114, 7.025, 7.506], [2.331, 2.047, 6.902], [3.834, 6.376, 4.065], [0.32, 4.552, 2.676], [8.28, 8.119, 1.014], [3.797, 0.706, 8.441], [3.339, 3.714, 3.28]], "Si": [[6.823, 5.192, 6.606], [10.306, 5.748, 2.127], [9.774, 0.594, 5.778], [0.292, 10.347, 10.55], [8.936, 5.188, 10.084], [7.742, 2.432, 2.614], [8.912, 1.132, 0.256], [1.541, 3.293, 6.146], [1.099, 1.169, 4.053], [3.999, 7.833, 3.429], [8.48, 9.125, 10.688], [6.215, 5.776, 0.567], [0.668, 8.228, 6.235]]}}, "structure_relaxed_by_dft": {"cubic_cell_side_angstrom": 10.86, "positions_angstrom": {"Al": [[4.757, 3.088, 2.227], [9.37, 7.403, 4.536], [6.362, 1.762, 5.439], [4.049, 0.95, 4.46], [4.078, 8.254, 0.295], [6.264, 2.194, 10.596], [1.464, 8.475, 1.897], [7.271, 5.103, 3.44], [4.108, 10.662, 9.912], [5.003, 0.154, 1.555]], "Hf": [[8.715, 9.446, 7.841], [1.269, 6.23, 10.708], [3.608, 4.089, 10.351], [1.774, 3.309, 2.169], [6.818, 8.251, 2.372], [2.576, 5.823, 7.706], [4.398, 2.57, 7.577], [6.684, 9.464, 5.238], [4.441, 4.671, 4.789], [1.907, 0.049, 7.47], [5.687, 7.73, 8.486], [8.398, 2.426, 7.939], [10.05, 5.602, 7.448]], "O": [[8.154, 10.572, 0.322], [3.486, 2.673, 0.933], [7.389, 4.995, 10.645], [6.501, 1.991, 7.197], [9.902, 5.378, 0.538], [6.698, 8.908, 7.089], [2.396, 7.771, 0.53], [6.666, 5.672, 5.036], [10.383, 8.536, 7.317], [5.259, 3.063, 9.455], [8.111, 4.269, 6.93], [5.778, 4.007, 3.424], [4.613, 2.402, 5.389], [9.138, 6.241, 3.2], [2.704, 4.455, 5.96], [5.428, 0.682, 10.726], [8.889, 1.679, 1.751], [0.004, 8.29, 4.716], [4.997, 4.703, 0.863], [1.276, 1.432, 2.462], [8.328, 3.883, 2.856], [1.498, 10.452, 9.409], [7.934, 8.378, 4.039], [0.797, 6.027, 8.828], [8.568, 10.279, 5.839], [9.12, 6.545, 6.007], [1.106, 2.684, 4.667], [2.59, 8.596, 3.222], [0.645, 9.776, 1.104], [4.735, 7.811, 1.94], [6.73, 6.153, 2.079], [8.706, 0.442, 8.312], [9.961, 9.257, 9.93], [3.754, 10.039, 0.753], [5.618, 7.031, 10.581], [4.509, 1.283, 2.822], [7.951, 2.084, 10.138], [9.112, 6.427, 9.093], [1.728, 4.384, 0.393], [0.333, 3.971, 6.923], [0.408, 7.0, 1.762], [6.741, 6.26, 7.786], [3.111, 3.899, 8.408], [1.953, 9.17, 6.555], [5.249, 8.479, 4.257], [6.414, 2.472, 1.504], [2.413, 0.423, 4.706], [7.289, 1.705, 3.979], [9.4, 3.942, 9.107], [0.087, 0.376, 6.858], [10.522, 0.477, 4.331], [6.294, 10.087, 2.243], [9.067, 1.983, 6.112], [7.518, 8.742, 9.399], [4.386, 8.978, 9.492], [3.125, 5.995, 9.804], [1.092, 6.637, 6.482], [5.361, 4.372, 6.698], [10.426, 0.937, 10.589], [5.477, 0.169, 5.254], [4.109, 7.003, 7.475], [2.327, 2.046, 6.887], [3.819, 6.371, 4.062], [0.32, 4.547, 2.7], [8.266, 8.082, 1.014], [3.811, 0.693, 8.393], [3.342, 3.732, 3.271]], "Si": [[6.817, 5.185, 6.616], [10.265, 5.73, 2.146], [9.761, 0.582, 5.761], [0.301, 10.325, 10.508], [8.91, 5.172, 10.071], [7.73, 2.426, 2.603], [8.903, 1.129, 0.241], [1.536, 3.288, 6.123], [1.106, 1.143, 4.031], [3.979, 7.828, 3.427], [8.471, 9.089, 10.664], [6.194, 5.754, 0.582], [0.681, 8.2, 6.2]]}}, "run_times": ["melt and quench on the learned potential PET-MAD-S 1.6 (with VASP's single points, to correct its pressure), 6 runs (98 to 103 atoms): 5,758 to 7,038 s each on 4 vCPUs (AMD EPYC).", "r²SCAN+rVV10 relaxation in VASP, 6 runs (98 to 103 atoms): 233 to 736 s each on 16 vCPUs (AMD EPYC, Intel Xeon).", "r²SCAN response to a field in VASP, 4 runs (98 to 103 atoms): 1,355 to 2,813 s each on 16 vCPUs (AMD EPYC).", "r²SCAN+rVV10 force constants in VASP, 4 runs (98 to 103 atoms): 444 to 897 s each on 16 vCPUs (AMD EPYC, Intel Xeon).", "r²SCAN+rVV10 elastic constants in VASP, 6 runs (98 to 103 atoms): 907 to 1,389 s each on 16 vCPUs (AMD EPYC).", "HSE06 levels in VASP, 4 runs (98 to 103 atoms): 114 to 464 s each on 16 vCPUs (AMD EPYC, Intel Xeon).", "r²SCAN optical spectrum in VASP, 4 runs (98 to 103 atoms): 543 to 1,031 s each on 16 vCPUs (AMD EPYC, Intel Xeon)."]}